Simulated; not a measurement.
{"formula": "Eu2Co2GeC", "space_group": "Immm", "property": "plasma frequency and Fermi velocity", "method": {"name": "r²SCAN", "program": "The DFT code and BoltzTraP2 26.3.1", "known_error": "In our tests on 28 metals, its plasma frequencies missed the measured ones by 13% in the median and were mostly too high, most of all in the magnets Fe and FeSn, at 1.7 and 2.6 times the measured."}, "notes": ["BoltzTraP2 interpolated the bands from 2017 irreducible k-points. The sums over the Fermi surface are at 300 K, without spin–orbit coupling. The plasma frequency is Drude's, unscreened. All electrons are taken to have one mean free path λ, which isn't calculated. Correlations that make electrons heavier are left out.", "These are the figures of the magnetic order that is given, and can change much with that order.", "The remaining notes are on the crystal's structure and ground state.", "r²SCAN puts Eu's filled 4f levels too high, which narrows the gap of a compound of divalent Eu or closes it, and its volume can be 5% too small. It also binds trivalent Eu too weakly, by about 0.6 eV for each Eu atom beyond its usual error, in our test against measurement. r²SCAN puts the magnetic metals Cr, Fe and Co too low in energy beside many of their compounds, so one that has been made can seem unstable, most of all where that element is among its competing phases.", "A non-collinear magnetic order, of which none was calculated, may be lower.", "r²SCAN can give a metal moments that are too large, or that the real one lacks, and can choose the wrong order."], "caution": "The crystal's structure or ground state is in some doubt; see the notes after the results.", "values": {"plasma_frequency_eV": 1.7, "rms_fermi_velocity_1e5_m_per_s": 1.68, "resistivity_times_mean_free_path_1e-16_ohm_m2": 36.0, "lowest_plasma_frequency_eV": 0.7, "highest_plasma_frequency_eV": 2.59, "resistivity_times_mean_free_path_along_best_axis_1e-16_ohm_m2": 18.0, "resistivity_times_mean_free_path_along_worst_axis_1e-16_ohm_m2": 134}, "structure": {"cell": {"a": 4.041, "b": 6.013, "c": 9.057}, "sites": [["Eu", "4i", 0, 0, 0.3113], ["Co", "4g", 0, 0.2069, 0], ["Ge", "2b", 0, 0.5, 0.5], ["C", "2d", 0.5, 0, 0.5]], "relaxed_in": "r²SCAN", "starting_structure": "a calculated one, made by putting other elements into a structure from the Materials Project or the Crystallography Open Database and relaxing it with the learned potential PET-OMat"}, "ground_state": {"method": "r²SCAN", "program": "dft", "energy_above_hull_meV_per_atom": 62, "magnetic_order": "antiferromagnetic"}, "notes_on_the_results": {"notes": ["The plasma frequency is 2.59 eV along a, 1.21 along b and 0.70 along c, with a root mean square of 1.70. On their own k-mesh, these sums have 0.72 states per eV and atom at the Fermi level.", "The resistivity times λ is 18.0 × 10⁻¹⁶ Ω m² along a, 49.3 along b and 134 along c, with a harmonic mean of 36.0.", "The remaining notes are on the crystal's structure and ground state.", "In its magnetic order, a distortion shifts atoms by up to 0.03 Å, which is averaged out in the structure that is given."]}, "run_times": {"this_property": ["r²SCAN single point with band energies, 12 runs (12 atoms, 512 k-points, spin-polarised): from 22 s (bands at 112 k-points) to 2.7 min (bands at 403 k-points) on 16 vCPUs, summing to 16 min.", "BoltzTraP2, band interpolation and Boltzmann transport, 4 runs (12 atoms, 36 bands): from 6 s (112 irreducible k-points) to 32 s (2,017 irreducible k-points) on 4 vCPUs (AMD EPYC), summing to 61 s.", "Together these used 4.3 vCPU-hours."]}}